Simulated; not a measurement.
{"formula": "Fe2CoRuP2", "space_group": "Pmc2_1", "property": "electric field gradients and quadrupole couplings", "method": {"name": "r²SCAN", "program": "dft", "known_error": "In our tests on 74 crystals, none a known magnet or with a U, 83 quadrupole couplings lay typically 10% from the measured ones, but small ones can be far off, and in four salts with nearly degenerate d orbitals Fe's Mössbauer splittings were mostly 1.6 to 3 times too large."}, "notes": ["The gradients are for atoms at rest. Vzz is the tensor's principal value of largest size. A coupling is the size of eQVzz/h, for the isotope's tabulated quadrupole moment Q (Stone, IAEA, INDC(NDS)-0833, 2021). A site's number counts its element's sites in the structure's order.", "The gradients are those of the magnetic state, whose order, uneven filling of the orbitals or slight distortion can give a site a gradient or an asymmetry that the structure's symmetry forbids. Where it makes a site's atoms differ, the largest is given. An NQR line leaves out the hyperfine field of that order, which would split it.", "The remaining notes are on the crystal's structure and ground state.", "r²SCAN puts the magnetic metals Cr, Fe and Co too low in energy beside many of their compounds, so one that has been made can seem unstable, most of all where that element is among its competing phases.", "r²SCAN can give a metal moments that are too large, or that the real one lacks, and can choose the wrong order."], "caution": "Some of these results are doubtful; see the notes after them.", "structure": {"cell": {"a": 3.571, "b": 6.541, "c": 5.8}, "sites": [["Fe", "2a", 0, 0.0784, 0], ["Fe", "2b", 0.5, 0.1816, 0.3361], ["Co", "2a", 0, 0.315, 0.6204], ["Ru", "2b", 0.5, 0.4132, 0.9499], ["P", "2a", 0, 0.3689, 0.2438], ["P", "2b", 0.5, 0.1292, 0.7091]], "relaxed_in": "r²SCAN", "starting_structure": "a calculated one from the Open Quantum Materials Database"}, "values": {"sites": {"Fe1": {"Vzz_1e21_V_per_m2": -2.56, "asymmetry": 0.74}, "Fe2": {"Vzz_1e21_V_per_m2": -1.36, "asymmetry": 0.34}, "Co": {"Vzz_1e21_V_per_m2": -1.01, "asymmetry": 0.97, "isotope": "59Co", "quadrupole_coupling_size_MHz": 10.3, "highest_NQR_line_MHz": 1.98}, "Ru": {"Vzz_1e21_V_per_m2": 5.08, "asymmetry": 0.6, "isotope": "101Ru", "quadrupole_coupling_size_MHz": 56.5, "highest_NQR_line_MHz": 16.0}, "P1": {"Vzz_1e21_V_per_m2": 1.98, "asymmetry": 0.52}, "P2": {"Vzz_1e21_V_per_m2": -3.07, "asymmetry": 0.59}}}, "ground_state": {"method": "r²SCAN", "program": "dft", "energy_above_hull_meV_per_atom": 18, "magnetic_order": "ferromagnetic"}, "notes_on_the_results": {"notes": ["By Löwdin's projections, Co's d orbitals hold 8.02 electrons, and dxy + dx²−y² − (dxz + dyz)/2 − dz² is −0.02, with z along the axis of Vzz. These counts move charge from anions to cations, so they compare only between sites with like neighbours, and to about 0.03 electron. A positive imbalance makes Vzz more positive, but uneven p orbitals, which aren't counted, often outweigh it.", "At Fe1, Fe2, Ru, P1 and P2, a coarser mesh of k-points may change the gradient by up to a quarter, or by 0.04 × 10²¹ V/m² where it is small.", "Where the asymmetry is near 1, Vzz's sign and axis say little."]}, "run_times": {"this_property": ["r²SCAN single point with electric field gradients, 2 runs (12 atoms, spin-polarised): 87 s (660 k-points) and 2.6 min (1,344 k-points) on 16 vCPUs (AMD EPYC).", "r²SCAN single point (12 atoms, 672 k-points, spin-polarised): 1.9 min on 16 vCPUs (AMD EPYC).", "Together these used 95 vCPU-minutes."]}}